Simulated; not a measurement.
{"formula": "HgMn4S8", "space_group": "P-1", "property": "relaxed structure and formation energy", "method": {"name": "r²SCAN+rVV10", "program": "dft"}, "notes": ["A learned potential took the relaxation's first steps, and DFT finished it. No distortion of lower symmetry was looked for, except any that an order of spins or orbitals brings, so the crystal may be unstable against one.", "The values with spin–orbit coupling rest on a further run, with no atom moved and the spins started along c. All the others leave it out.", "The hull is built from a list of measured and predicted phases of these elements, in the same method. Most of those were relaxed by a learned potential and then loosely by DFT, which in a few left the potential's cell as it was.", "In our tests the cohesive energies of 22 transition metals missed by 0.4 eV per atom on average, and a compound carries its elements' errors in proportion.", "A label such as Mn1 counts that element's sites, in the structure's order.", "r²SCAN+rVV10 can give a metal moments that are too large, or that the real one lacks, and can choose the wrong order."], "caution": "Some of these results are doubtful; see the notes after them.", "structure": {"cell": {"a": 6.72, "b": 6.87, "c": 7.175, "alpha": 99.93, "beta": 103.44, "gamma": 118.57}, "sites": [["Hg", "1a", 0, 0, 0], ["Mn", "2i", 0.0026, 0.7494, 0.4923], ["Mn", "2i", 0.4952, 0.2226, 0.4954], ["S", "2i", 0.2238, 0.8104, 0.2812], ["S", "2i", 0.2453, 0.331, 0.3088], ["S", "2i", 0.2504, 0.1514, 0.6978], ["S", "2i", 0.2513, 0.6591, 0.6955]], "relaxed_in": "r²SCAN+rVV10", "before_relaxation": {"source": "a calculated one from the Alexandria database", "space_group": "C2/m", "cell": {"a": 11.572, "b": 6.68, "c": 10.552, "beta": 122.38}, "sites": [["Hg", "2a", 0, 0, 0], ["Mn", "4h", 0, 0.2503, 0.5], ["Mn", "4i", 0.2501, 0, 0.4999], ["S", "4i", 0.0109, 0, 0.3518], ["S", "4i", 0.4892, 0, 0.6489], ["S", "8j", 0.2393, 0.2497, 0.6486]]}}, "values": {"formation_energy_eV_per_atom": -0.709, "energy_above_hull_meV_per_atom": 52, "cohesive_energy_eV_per_atom": 3.72, "band_gap_eV": 0.0, "states_at_fermi_level_per_eV_per_atom": 0.07, "unenhanced_sommerfeld_coefficient_mJ_per_K2_per_mol_of_atoms": 0.17, "density_g_per_cm3": 4.21, "volume_Å3_per_atom": 20.53, "magnetic_order": "antiferromagnetic", "kind_of_order_is_decided_in_this_method": true, "net_moment_μB_per_formula_unit": 0.0, "formation_energy_with_spin_orbit_eV_per_atom": -0.709, "band_gap_with_spin_orbit_eV": 0.0, "states_at_fermi_level_with_spin_orbit_per_eV_per_atom": 0.07, "dimensions_of_bonding": 3, "is_polar": false, "nearest_neighbours_Å": {"Mn–S": 2.3, "Hg–S": 2.4}, "neighbours": {"Hg": "6 S (2 at 2.40 and 4 at 3.07 Å, the nearest two 180° apart)", "Mn1": "6 S at 2.31 to 2.38 Å [MnS₆ octahedron, angles 86 to 95°]", "Mn2": "6 S at 2.30 to 2.58 Å [MnS₆ octahedron, uneven bonds, angles 81 to 98°]", "S1 and S3": "3 Mn at 2.30 to 2.44 Å and 1 Hg at 3.07 Å", "S2": "3 Mn (1 at 2.37, 1 at 2.38 and 1 at 2.58 Å) and 1 Hg at 2.40 Å", "S4": "3 Mn (1 at 2.34, 1 at 2.36 and 1 at 2.38 Å)"}, "shortest_distances_of_other_pairs_Å": {"Mn–Mn": 3.1, "Hg–Mn": 3.72}, "lowest_mixture_of_other_formulas": [{"formula": "MnS2", "space_group": "P-3m1", "share_of_atoms": 0.692, "formation_energy_eV_per_atom": -0.8, "structure_is_by_analogy": true}, {"formula": "HgS", "space_group": "P3_221", "share_of_atoms": 0.154, "formation_energy_eV_per_atom": -0.242, "structure_is_from": "the Materials Project"}, {"formula": "MnS", "space_group": "F-43m", "share_of_atoms": 0.154, "formation_energy_eV_per_atom": -1.103, "structure_is_from": "the Materials Project"}], "energy_above_that_mixture_meV_per_atom": 52}, "notes_on_the_results": {"notes": ["The states at the Fermi level are averaged over about 0.1 eV. Its bands overlap so little that this average may be what gives it most of them, so they and the Sommerfeld coefficient are only rough.", "The crystal's relaxation moved far from the starting structure.", "The crystal's relaxation began in space group C2/m with 13 atoms in the primitive cell, and didn't keep that symmetry.", "Through its 6 S, Hg shares edges with 6 Mn, and corners with 6 Mn. Through its 6 S, Mn1 shares edges with 2 Hg and 6 Mn. Through its 6 S, Mn2 shares edges with 1 Hg and 6 Mn, and corners with 3 Hg.", "The formation energy is relative to solid Hg, antiferromagnetic δ-Mn (lower in r²SCAN+rVV10 than its usual form) and orthorhombic S₈.", "The MnS in the mixture lies 13 meV per atom below its usual form, which is in space group Fm-3m (COD 9008675).", "Another structure of this formula, one from Alexandria in space group C2/m, lies 6 meV per atom above the crystal.", "The pattern of the opposed spins is in doubt, since the order that was lowest in rougher runs seems to lack a change of structure by which the ground state gained.", "Any gap is under 0.05 eV, as the valence and conduction bands touch or nearly do. They are at most 0.03 eV apart.", "With spin–orbit coupling any gap is at most 0.02 eV.", "Its bands, in r²SCAN+rVV10, touch or overlap only slightly, and that functional can close a real gap."], "on_the_method": {"known_error": "On compounds with a large volume per atom in our tests, it missed measured formation enthalpies by 0.06 eV per atom and volumes by 1.7% on average. Its competing phases and elements may have used any of our builds. Put on one zero, their energies agreed within 0.13 meV per atom in nine of ten, but about one magnetic run in fifty ended in another state."}}, "run_times": {"relaxation_and_ground_state": ["The learned potential PET-OMat, first guess at the structure, which DFT may not use (13 atoms): 12 s on 4 vCPUs (Intel Xeon).", "r²SCAN+rVV10 single point (13 atoms, 36 k-points, spin-polarised): 25 s on 4 vCPUs (Intel Xeon).", "r²SCAN+rVV10 single point, 54 runs (spin-polarised): from 11 s (13 atoms, 180 k-points, light settings) to 2.1 min (13 atoms, 360 k-points) on 16 vCPUs, summing to 31 min.", "r²SCAN+rVV10 relaxation, 16 runs (spin-polarised): from 17 s (13 atoms, 144 k-points, 2 steps) to 4.0 min (26 atoms, 80 k-points, 14 steps) on 16 vCPUs (Intel Xeon), summing to 23 min.", "r²SCAN+rVV10 single point with band energies, 2 runs (13 atoms, 360 k-points, spin-polarised): 1.8 min (bands at 37 k-points) and 2.0 min (bands at 485 k-points) on 16 vCPUs (Intel Xeon).", "r²SCAN+rVV10 single point with density of states (13 atoms, 80 k-points, 640-point k-mesh for the density of states, spin-polarised): 3.4 min on 16 vCPUs (Intel Xeon).", "r²SCAN+rVV10+SOC single point with density of states (13 atoms, 80 k-points, 640-point k-mesh for the density of states): 16 min on 16 vCPUs (Intel Xeon).", "r²SCAN+rVV10+SOC single point with band energies (13 atoms, 80 k-points, bands at 13 k-points): 85 s on 16 vCPUs (Intel Xeon).", "Together these used 21 vCPU-hours."]}}